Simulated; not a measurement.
{"formula": "Ti3Ni2Au", "space_group": "P-3m1", "property": "a calculation that gave no result", "of": {"calculation": "magnetocrystalline anisotropy", "settings": {"functional": "r2SCAN", "self-consistent": false}}, "method": {"name": "magnetocrystalline anisotropy, for the crystal as relaxed in r²SCAN", "program": "dft"}, "notes": ["The remaining notes are on the crystal's structure and ground state.", "r²SCAN can give a metal moments that are too large, or that the real one lacks, and can choose the wrong order."], "structure": {"cell": {"a": 4.281, "c": 5.414}, "sites": [["Ti", "1a", 0, 0, 0], ["Ti", "2d", "1/3", "2/3", 0.2365], ["Ni", "2d", "1/3", "2/3", 0.7399], ["Au", "1b", 0, 0, 0.5]], "relaxed_in": "r²SCAN", "starting_structure": "a calculated one from the Alexandria database"}, "ground_state": {"method": "r²SCAN", "program": "dft", "energy_above_hull_meV_per_atom": 48, "magnetic_order": "antiferromagnetic"}, "notes_on_the_results": {"notes": ["The anisotropy is not settled, since the spins' response to spin–orbit coupling could not be solved."]}, "run_times": {"this_calculation": ["r²SCAN single point with force-theorem magnetic anisotropy, stopped by an error (12 atoms, 243 k-points, spin-polarised): 30 s on 16 vCPUs (Intel Xeon)."]}}